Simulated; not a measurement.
{"formula": "SrLa2As2", "space_group": "P4/mbm", "property": "relaxed structure and formation energy", "method": {"name": "r²SCAN+rVV10", "program": "our DFT code"}, "notes": ["A learned potential took the relaxation's first steps, and DFT finished it. No distortion of lower symmetry was looked for, except any that an order of spins or orbitals brings, so the crystal may be unstable against one.", "The hull is built from a list of measured and predicted phases of these elements, in the same method. Most of those were relaxed by a learned potential and then loosely by DFT, which in a few left the potential's cell as it was.", "The states at the Fermi level are averaged over about 0.1 eV.", "Our list of phases has no other structure of this formula, so none was compared."], "caution": "Some of these results are doubtful; see the notes after them.", "structure": {"cell": {"a": 8.306, "c": 4.187}, "sites": [["Sr", "2a", 0, 0, 0], ["La", "4h", 0.1508, 0.6508, 0.5], ["As", "4g", 0.3466, 0.8466, 0]], "relaxed_in": "r²SCAN+rVV10", "before_relaxation": {"source": "a calculated one from the Alexandria database", "space_group": "P4/mbm", "cell": {"a": 8.35, "c": 4.183}, "sites": [["Sr", "2a", 0, 0, 0], ["La", "4h", 0.1504, 0.6504, 0.5], ["As", "4g", 0.3474, 0.8474, 0]]}}, "values": {"formation_energy_eV_per_atom": -1.385, "energy_above_hull_meV_per_atom": 82, "cohesive_energy_eV_per_atom": 4.69, "band_gap_eV": 0.0, "states_at_fermi_level_per_eV_per_atom": 0.37, "unenhanced_sommerfeld_coefficient_mJ_per_K2_per_mol_of_atoms": 0.88, "density_g_per_cm3": 5.92, "volume_Å3_per_atom": 28.89, "magnetic_order": "antiferromagnetic", "kind_of_order_is_decided_in_this_method": true, "net_moment_μB_per_formula_unit": 0.0, "dimensions_of_bonding": 3, "is_polar": false, "nearest_neighbours_Å": {"La–As": 3.11, "Sr–As": 3.15}, "neighbours": {"Sr": "4 As at 3.15 Å and 8 La at 3.79 Å", "La": "6 As (2 at 3.11 and 4 at 3.28 Å), 1 La at 3.54 Å and 4 Sr at 3.79 Å [distorted LaAs₆ trigonal prism]", "As": "6 La (2 at 3.11 and 4 at 3.28 Å) and 2 Sr at 3.15 Å"}, "lowest_mixture_of_other_formulas": [{"formula": "LaAs", "space_group": "Fm-3m", "share_of_atoms": 0.8, "formation_energy_eV_per_atom": -1.834, "structure_is_from": "the Materials Project"}, {"formula": "Sr", "share_of_atoms": 0.2}], "energy_above_that_mixture_meV_per_atom": 82}, "repeats": [{"of": "relaxation and ground state", "report": ["VASP relaxed SrLa₂As₂ again in r²SCAN+rVV10, from our DFT code's structure and magnetic order, with VASP's own PAW files and energies of the elements. Our DFT code's values are in brackets.", "It has space group P4/mbm, with a = 8.308 Å (8.306 Å), c = 4.187 Å (4.187 Å), and no atom shifted by more than 0.002 Å within the cell.", "Formation energy: −1.385 eV per atom (−1.385).", "Volume: 28.90 Å³ per atom (28.89).", "Gap: 0.00 eV (0.00).", "Largest site moment: 0.08 μB (0.08).", "The repeat started only from the ground state's magnetic order, so it doesn't test which order is lowest."], "run_times": {"this_calculation": ["The learned potential PET-OMat, finite-difference Hessian to precondition DFT's relaxation (10 atoms): 17 s on 4 vCPUs (AMD EPYC)."]}}], "notes_on_the_results": {"notes": ["Through its 4 As, Sr shares edges with 8 La, and corners with 4 Sr (Sr–As–Sr 138°) and 8 La. Through its 6 As, La shares faces with 3 La, edges with 4 Sr and 6 La, and corners with 4 Sr and 8 La (La–As–La 147°).", "The formation energy is relative to fcc Sr (ferromagnetic in r²SCAN+rVV10, unlike the real metal; the moments lower that metal by about 8 meV per Sr atom), double hcp La and grey As.", "Only some starts reach its moments, and DFT often gives such a metal moments that the real one lacks, so this one's may not be real.", "In its magnetic order, a distortion strains the crystal by up to 0.5%, which is averaged out in the structure that is given."], "on_the_method": {"known_error": "On compounds with a large volume per atom in our tests, it missed measured formation enthalpies by 0.06 eV per atom and volumes by 1.7% on average. Its competing phases and elements may have used any of our builds. Put on one zero, their energies agreed within 0.13 meV per atom in nine of ten, but about one magnetic run in fifty ended in another state."}}, "run_times": {"relaxation_and_ground_state": ["The learned potential PET-MAD, first guess at the structure, which DFT may not use (10 atoms): 12 s on 4 vCPUs (AMD EPYC).", "Our DFT code, r²SCAN+rVV10 single point, 8 runs (10 atoms): from 12 s (108 k-points, light settings) to 2.7 min (108 k-points, spin-polarised, light settings) on 4 vCPUs (Intel Xeon), summing to 6.1 min.", "Our DFT code, r²SCAN+rVV10 single point, 3 runs (20 atoms, 54 k-points, spin-polarised, light settings): 10 to 22 s each on 16 vCPUs, summing to 43 s.", "Our DFT code, r²SCAN+rVV10 relaxation, 4 runs (10 atoms): from 8 s (160 k-points, 6 steps) to 1.9 min (300 k-points, spin-polarised, 2 steps) on 16 vCPUs, summing to 4.3 min.", "Our DFT code, r²SCAN+rVV10 single point with band energies (10 atoms, 300 k-points, bands at 158 k-points, spin-polarised): 79 s on 16 vCPUs (AMD EPYC).", "Together these used 2.1 vCPU-hours."]}}